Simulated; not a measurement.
{"formula": "Ti2Sb", "space_group": "P4/nmm", "property": "magnetocrystalline anisotropy and orbital moments", "method": {"name": "r²SCAN with spin–orbit coupling, in the projected form, by second variation, summed by tetrahedra", "program": "dft", "known_error": "On 20 ferromagnetic metals in our tests, given their measured structures and orders, it had the measured easy direction for 16 and the anisotropy constant within a factor of two for 10, but another order can reverse its sign. r²SCAN has no unique form for spins that can tilt. On 60 random magnets with small cells, in the DFT code but with smearing, older PAW data and coarser k-meshes, the spin–orbit part in its multicollinear form, which we trust less, differed from the projected form's by a median of 21%, and had the other sign for 6. In the projected form, second variation came within 10% of self-consistent runs for 56 of the 58 of those that had both."}, "notes": ["The anisotropy is for 0 K, and includes the dipolar energy. We haven't tested the orbital moments against measurements."], "caution": "The crystal's structure or ground state is in some doubt; see the notes after the results.", "structure": {"origin_choice": 2, "cell": {"a": 3.956, "c": 7.328}, "sites": [["Ti", "2a", 0.75, 0.25, 0], ["Ti", "2c", 0.25, 0.25, 0.3413], ["Sb", "2c", 0.25, 0.25, 0.7231]], "relaxed_in": "r²SCAN", "starting_structure": "a calculated one from the Alexandria database"}, "values": {"anisotropy_constant_MJ_per_m3": 0.22, "anisotropy_energy_meV_per_magnetic_atom": 0.078, "easy_axis": "c", "direction_is_clear_of_the_k_point_error": true, "orbital_moments_μB": {"spins along c": {"Ti1": -0.009, "Ti2": -0.014}, "spins along [1 −1 0]": {"Ti1": -0.003, "Ti2": -0.02}}}, "ground_state": {"method": "r²SCAN", "program": "dft", "energy_above_hull_meV_per_atom": 17, "magnetic_order": "antiferromagnetic"}, "notes_on_the_results": {"notes": ["In the calculated order, spins are opposed in all of the Ti2–Ti2 pairs at 3.64 Å and in none at 3.96 Å. An element's sites are numbered as they come in the structure. The real crystal's pattern can be another.", "Spin–orbit coupling is added to the collinear state by second variation. In r²SCAN the spin moments within atomic spheres are Ti1 ±0.42, Ti2 ±0.91 μB. The magnetic atoms are taken to be those of Ti2.", "The easiest direction is c. Spins along [1 −1 0] cost 0.078 meV per magnetic atom more, and along [110], the hardest, 0.079. The barrier between the first two is K = 0.218 MJ/m³, to within about 0.032 from the k-points and how they are summed.", "In meV per magnetic atom, the energy along [1 −1 0] less that along c is made of +0.064 from spin–orbit coupling in second variation with smearing, +0.023 from removing the smearing and −0.009 from the dipolar fields between the atoms (without a sample's shape). Half the change in each element's spin–orbit energy is Ti +0.025, Sb +0.038. That splits what two elements cause together equally between them, and would add up to the first part if second order were exact.", "Orbital moments are means over a site's atoms, projected on orthogonalised (Löwdin) atomic orbitals, in second variation, and positive where parallel to the atom's spin.", "The dipolar part is summed over the spin density of the run without spin–orbit coupling. It leaves out each atom's field on itself, taking an atom to be all the points that lie nearest to it.", "In its projected form, r²SCAN sees the spin density only along the direction that is being tested, so a tilt of the spins away from that direction has no exchange field.", "The moments in this calculation differ from the ground state's by up to 0.28 μB, so it may be in another electronic state, with another anisotropy.", "The finest k-mesh has 1,536 points. The directions' energies are summed on it by tetrahedra, which have no smearing but converge more slowly with the k-mesh. The density, the spin and orbital moments and the elements' shares have a Gaussian smearing of 0.1 eV. The PAW data and the cutoff, of 396 eV, are the defaults of the DFT code.", "The remaining notes are on the crystal's structure and ground state.", "The crystal's relaxation began in space group C2/m with 6 atoms in the primitive cell, and ended within 0.03 Å of the higher symmetry of space group P4/nmm.", "The crystal lies 17 meV per atom above another structure of this formula, one from our own calculations in space group Cmce.", "Only some starts reach its moments, and DFT often gives such a metal moments that the real one lacks, so this one's may not be real."]}, "run_times": {"this_property": ["r²SCAN single point (12 atoms, 192 k-points, spin-polarised): 18 s on 8 vCPUs (Intel Xeon).", "NumPy and SciPy, dipolar sum over the spin density: 2 s on 8 vCPUs (Intel Xeon).", "r²SCAN single point with force-theorem magnetic anisotropy, continued from the converged state (12 atoms, 192 k-points, 1,536-point k-mesh for the non-self-consistent bands, spin-polarised): 3.3 min on 8 vCPUs (Intel Xeon).", "Together these used 29 vCPU-minutes."]}}